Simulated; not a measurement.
{"formula": "CeIrH4", "space_group": "C2/c", "property": "Mössbauer parameters", "of": {"nucleus": "193Ir"}, "method": {"name": "r²SCAN", "program": "dft", "known_error": "These runs use the DFT code's usual PAW data, as the ground state did."}, "notes": ["The hyperfine field rests on the calculated magnetic order, leaves out its orbital and dipolar parts, which can be as large, and isn't given as a value. It has hardly been tested at this nucleus, and may be several times off.", "Spin–orbit coupling is left out, which can move the gradients at and beside Ce and Ir. In our tests it moved some heavy elements' by next to nothing, and Bi's in Bi₂Se₃ by over half.", "The gradients are those of the magnetic state, whose order, uneven filling of the orbitals or slight distortion can give a site a gradient or an asymmetry that the structure's symmetry forbids.", "The remaining notes are on the crystal's structure and ground state.", "r²SCAN leaves the 4f electron of trivalent Ce at the Fermi level, which can make an insulator a metal. A partly filled 4f shell has several states in r²SCAN, and a calculation can end in one that is up to 0.1 eV per atom above the lowest.", "Beside the open 4f shell of trivalent Ce, Eu or Yb, the gap in r²SCAN usually opens at the 4f levels, and was 4 to 8 times too narrow in our tests on five oxides.", "r²SCAN can choose the wrong magnetic order, or give one to a crystal that really has none."], "caution": "The crystal's structure or ground state is in some doubt; see the notes after the results.", "values": {"sites": {"Ir": {"isomer_shift_mm_per_s": 1.2, "quadrupole_splitting_mm_per_s": 12.86, "Vzz_1e21_V_per_m2": 83.3, "asymmetry": 0.04, "Vzz_axis": "at 89° to its shortest bond (to H)", "contact_hyperfine_field_T": null}}}, "structure": {"cell": {"a": 7.967, "b": 4.589, "c": 7.364, "beta": 106.53}, "sites": [["Ce", "4e", 0, 0.2099, 0.25], ["Ir", "4c", 0.25, 0.25, 0], ["H", "8f", 0.035, 0.2973, 0.915], ["H", "8f", 0.2069, 0.0608, 0.5951]], "relaxed_in": "r²SCAN", "starting_structure": "a calculated one from the Alexandria database"}, "ground_state": {"method": "r²SCAN", "program": "dft", "energy_above_hull_meV_per_atom": 9, "magnetic_order": "antiferromagnetic", "kind_of_order_is_decided_in_this_method": false}, "notes_on_the_results": {"notes": ["The parameters are for atoms at rest. Velocities are for the γ ray of 73 keV. The splitting has the sign of eQVzz, for the ground level's tabulated quadrupole moment Q of +751 mb (Stone, IAEA, INDC(NDS)-0833, 2021).", "At Ir the calculation gives a contact hyperfine field of zero.", "By Löwdin's projections in the DFT code, Ir's d orbitals hold 8.13 electrons, and dxy + dx²−y² − (dxz + dyz)/2 − dz² is −0.45, with z along the axis of Vzz. These counts move charge from anions to cations, so they compare only between sites with like neighbours, and to about 0.03 electron. A positive imbalance makes Vzz more positive, but uneven p orbitals, which aren't counted, often outweigh it.", "The isomer shift is against Ir metal, from the density at the nucleus by a straight line that is fitted to the measured shifts of 7 sites. So few sites make the known error itself unsure, and five of them are complex ions, which we calculated in salts of our own choice.", "The remaining notes are on the crystal's structure and ground state.", "The magnetic order is undecided, since the states that were compared may fill their orbitals differently."]}, "run_times": {"this_property": ["r²SCAN single point with electric field gradients (24 atoms, 160 k-points, spin-polarised): 76 s on 16 vCPUs (Intel Xeon).", "r²SCAN single point (24 atoms, 160 k-points, spin-polarised): 5.6 min on 16 vCPUs (Intel Xeon).", "Together these used 1.8 vCPU-hours."]}}